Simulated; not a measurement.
{"formula": "NaLi2AsO4", "space_group": "Pmn2_1", "property": "orbital make-up of the electronic states", "method": {"name": "r²SCAN, with Löwdin's projections of the states", "program": "our DFT code", "known_error": "In our tests on 61 crystals, our DFT code and VASP agreed within 0.05 eV on a centre and 1 point on a share nine times in ten, but another choice of orbitals often changes a share by 10 to 60% of itself, and typically moves a centre by 0.1 eV, or by 0.3 for an early metal's d and 0.7 for a metal's p."}, "notes": ["Our DFT code projects the states on free atoms' orbitals, made orthogonal by Löwdin's method, and our own script averages over energy, so counts and shares are approximate.", "A shell's centre is the mean energy of the middle 80% of its filled states, over all its element's atoms, and its marks are the means around their 10% and 90% points. Its count includes its share of the bonds, so a formally empty shell has one too.", "What a shell has below the lowest energy that is counted, as in the 2s bands of N, O and F, is left out, so its count can be short.", "Energies are from the valence-band top, and states are counted down to −12 eV, or −17 for As 4s. A shell may have gaps between its marks, so its centre is a mean and needn't be a level. Weight in a distant band can pull a mark far out, and the centre too.", "The shares of the highest filled and the lowest empty state are means over any states that are degenerate with them. Those within 0.3 eV can differ, since a flatter band nearby can outweigh that state.", "The remaining notes are on the crystal's structure and ground state.", "The gap in r²SCAN is typically 20 to 30% too narrow, by our tests."], "caution": "Some of these results are doubtful; see the notes after them.", "values": {"filled_shells": {"As 4s": {"electrons_per_atom": 0.5, "centre_eV": -7.38, "lower_mark_eV": -7.4, "upper_mark_eV": -7.3}, "As 4p": {"electrons_per_atom": 1.2, "centre_eV": -3.9, "lower_mark_eV": -4.2, "upper_mark_eV": -3.0}, "O 2p": {"electrons_per_atom": 5.1, "centre_eV": -1.6, "lower_mark_eV": -4.5, "upper_mark_eV": -0.2}}, "shares_within_0.3_eV_of_the_valence_band_top_percent": {"O 2p": 98, "the rest": 2}, "shares_within_0.3_eV_of_the_conduction_band_bottom_percent": {"O 2p": 15, "As 4s": 10, "the rest": 75}, "shares_of_the_highest_filled_state_percent": {"O 2p": 99, "the rest": 1}, "shares_of_the_lowest_empty_state_percent": {"O 2p": 13, "As 4s": 9, "the rest": 78}}, "structure": {"cell": {"a": 6.999, "b": 5.174, "c": 5.025}, "sites": [["Na", "2a", 0, 0.2149, 0], ["Li", "4b", 0.2497, 0.3209, 0.4847], ["As", "2a", 0, 0.8105, 0.4751], ["O", "2a", 0, 0.1332, 0.5384], ["O", "2a", 0, 0.7691, 0.1399], ["O", "4b", 0.1977, 0.6722, 0.6044]], "relaxed_in": "r²SCAN", "starting_structure": "a calculated one from the Materials Project"}, "ground_state": {"method": "r²SCAN", "program": "our DFT code", "energy_above_hull_meV_per_atom": 0, "magnetic_order": "none"}, "notes_on_the_results": {"notes": ["The rest of the states lies in shells that aren't named, such as most elements' outer s, or in no orbital, as between the atoms. At the conduction-band bottom it is so large that the named shells are a poor description. Most metals' empty p shells aren't projected on, so their neighbours' counts and shares take in part of that weight."]}, "run_times": {"this_property": ["Our DFT code, r²SCAN single point with density of states (16 atoms, 100 k-points, 968-point k-mesh for the density of states): 24 s on 16 vCPUs (AMD EPYC)."]}}